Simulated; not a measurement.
{"formula": "K3CuS2", "space_group": "R-3c", "property": "band gap", "method": {"name": "HSE06, without phonons or spin–orbit coupling, but for the values that name the coupling", "program": "dft", "known_error": "In our tests on 80 compounds of Cu or Ag, HSE06 missed the measured gap by 0.35 eV on average, and was usually too narrow."}, "notes": ["Coordinates of k are in the reciprocal axes of the conventional cell."], "caution": "The crystal's structure or ground state is in some doubt; see the notes after the results.", "structure": {"cell": {"a": 8.541, "c": 16.973}, "sites": [["K", "18e", 0.2798, 0, 0.25], ["Cu", "6b", 0, 0, 0], ["S", "12c", 0, 0, 0.1248]], "relaxed_in": "r²SCAN+rVV10", "starting_structure": "a calculated one, made by putting other elements into a structure from the Materials Project or the Crystallography Open Database and relaxing it with the learned potential PET-OMat"}, "values": {"band_gap_eV": 3.38, "gap_type": "indirect", "valence_top_at": "zone-boundary point k = (0, 0.5, 1)", "conduction_bottom_at": "Γ", "least_direct_gap_eV": 3.47, "least_direct_gap_at": "Γ", "band_gap_with_spin_orbit_eV": 3.35}, "ground_state": {"method": "r²SCAN+rVV10", "program": "dft", "energy_above_hull_meV_per_atom": 0, "band_gap_eV": 2.51, "magnetic_order": "none"}, "notes_on_the_results": {"notes": ["The gap with spin–orbit coupling is HSE06's, less the 0.03 eV that the coupling takes from the gap in r²SCAN on this structure.", "The remaining notes are on the crystal's structure and ground state.", "Learned potentials relaxed some other structures of this formula and put them higher, and DFT didn't calculate them, so one may still be lower."]}, "run_times": {"this_property": ["HSE06 single point with band energies (12 atoms, 3×3×3 k-mesh, bands at 3 k-points): 29 s on 16 vCPUs (Intel Xeon).", "r²SCAN single point, 2 runs (12 atoms): 7 s (3×3×3 k-mesh) and 14 s (5×5×5 k-mesh) on 4 vCPUs (Intel Xeon).", "r²SCAN single point with band energies, 2 runs (12 atoms, 3×3×3 k-mesh): 12 s (bands at 19 k-points) and 22 s (bands at 42 k-points) on 4 vCPUs (Intel Xeon).", "r²SCAN+SOC single point with band energies (12 atoms, 3×3×3 k-mesh, with a search for the band edges over many further k-points): 10 s on 16 vCPUs (Intel Xeon).", "Together these used 14 vCPU-minutes.", "Of these, the runs added for a study of the band edges with spin–orbit coupling (methods run: r²SCAN, r²SCAN+SOC) used 6.3 vCPU-minutes.", "A calculation may also rest on runs that weren't added for it."]}}